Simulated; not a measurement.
{"formula": "Zn2TeS", "space_group": "Cm", "property": "point defect", "of": {"defect": "S on Zn's site", "site": ["Zn", "2a", 0.2278, 0, 0.748]}, "method": {"name": "HSE06 supercell at one k-point, with the atoms held where r²SCAN left them after a search in PBEsol, and corrected for its size", "program": "VASP 6.6.1, with our DFT code for the band gap and the permittivities, and pydefect 0.10.1 for the correction"}, "notes": ["Only the nearest neighbours are listed, so longer bonds may be left out.", "The remaining notes are on the crystal's structure and ground state.", "The gap in r²SCAN is typically 20 to 30% too narrow, by our tests."], "values": {"host_band_gap_eV": 2.1, "stable_charges": [1, 0, -2], "transition_levels": [{"charges": "+1/0", "above_valence_band_eV": 0.18, "below_conduction_band_eV": 1.92}, {"charges": "0/-2", "above_valence_band_eV": 1.18, "below_conduction_band_eV": 0.92}]}, "structure": {"cell": {"a": 13.464, "b": 4.078, "c": 7.037, "beta": 100.39}, "sites": [["Zn", "2a", 0, 0, 0], ["Zn", "2a", 0.2278, 0, 0.748], ["Zn", "2a", 0.4718, 0, 0.4433], ["Zn", "2a", 0.7437, 0, 0.2031], ["Te", "2a", 0.4256, 0, 0.7915], ["Te", "2a", 0.6692, 0, 0.5256], ["S", "2a", 0.1784, 0, 0.0482], ["S", "2a", 0.921, 0, 0.275]], "relaxed_in": "r²SCAN", "starting_structure": "a calculated one from the Alexandria database"}, "ground_state": {"method": "r²SCAN", "program": "our DFT code", "energy_above_hull_meV_per_atom": 50, "magnetic_order": "none"}, "notes_on_the_results": {"notes": ["Charges from +4 to −2 were calculated, in a supercell of 48 atoms whose images lie 10.7 Å apart. There, at one mean-value k-point, away from Γ, VASP relaxed 31 defect structures with PBEsol, and then, with r²SCAN, the best at each charge that the defect held. A relaxation stops, often at its first step in the second functional, once it is predicted to gain under 4 meV more in the first or 8 meV in the second, and that gain is counted. One that runs out of steps may have up to 50 meV left. The size correction (after Kumagai and Oba) uses a static permittivity of 9.8 to 10.2 by axis. Of three sites it is on the one that is lowest at a charge of +4, by 0.39 and 1.03 eV in PBEsol. Its other charges were started only there, and on another site its levels may differ. Of the four sites that Zn has, only three were calculated.", "VASP then ran HSE06 on five of the defect's structures and on the perfect cell, with the atoms held. Those are the states that were stable in r²SCAN or might become so, and the hybrid hasn't tested any other charge. The valence-band top is the perfect cell's highest level, moved by r²SCAN's step from its k-point to the true top, and the gap of 2.1 eV is HSE06's by our DFT code. These values leave out spin–orbit coupling, which narrows the ground state's gap by 0.10 eV.", "As the Fermi level rises through the gap, the defect's charge goes from +1 to 0, then −2. (+1/0) lies 0.18 eV above the valence-band top and 1.92 eV below the conduction-band bottom. (0/−2) lies 1.18 eV above the valence-band top and 0.92 eV below the conduction-band bottom. It takes more than one electron at once (negative U), and there the charge −1 lies 0.11 eV higher.", "Counting from the valence-band top, the study from r²SCAN's energies, in the same gap, has (+1/0) at 0.22 eV; (0/−1) at 1.12 eV; (−1/−2) at 1.14 eV.", "At a charge of +1, with one unpaired electron and 84% of the atoms' spin on one Te and one S, it has 2 Te at 2.47 Å and 1 S at 2.88 Å, where Zn had 1 S at 2.33 Å and 3 Te at 2.61 Å (of which 1 Te is now 3.15 Å away), and lies 0.6 Å off the site. At a charge of 0, it has 2 Te at 2.45 Å and 1 S at 2.84 Å, where Zn had 1 S at 2.33 Å and 3 Te at 2.61 Å (of which 1 Te is now 3.46 Å away), and lies 0.9 Å off the site. At a charge of −2, it has 1 S at 2.06 Å and 1 Zn at 2.26 Å, where Zn had 1 S at 2.33 Å and 3 Te at 2.61 Å (of which 3 Te are now 3.18 to 3.75 Å away), and lies 1.7 Å off the site, and one S atom has moved 1.0 Å away from the defect's site."], "on_the_method": {"known_error": "This sort of defect wasn't checked systematically, but donors' levels deeper than 0.1 eV were 0.3 eV from measured ones on average, and anion vacancies' 0.5 eV."}}, "run_times": {"this_property": ["Our DFT code, r²SCAN single point (8 atoms, 60 k-points): 5 s on 4 vCPUs (Intel Xeon 6975P-C).", "Our DFT code, HSE06 single point with band energies (8 atoms, 64 k-points, bands at 1 k-point): 79 s on 16 vCPUs (AMD EPYC).", "Our DFT code, r²SCAN single point with band energies (8 atoms, 96 k-points, bands at 4 k-points): 18 s on 4 vCPUs (Intel Xeon Platinum 8488C).", "Our DFT code, r²SCAN DFPT Γ-point phonons, permittivity and Born charges with their ground state (8 atoms, 80 k-points, 640-point k-mesh for the density and further k-points of its own for the field's response): 95 s on 16 vCPUs (AMD EPYC).", "pydefect, finite-size charge corrections, 33 runs: 2 to 3 s each on 4 vCPUs (AMD EPYC), summing to 72 s.", "Its runs, timed or not, include those on the perfect crystal, and the semilocal search for the defect's structures."]}}